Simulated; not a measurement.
{"formula": "Na4CP2O7·2H2O", "space_group": "P-4", "property": "Bader charges", "method": {"name": "r²SCAN+rVV10, with Bader's analysis of the density", "program": "our DFT code", "known_error": "In our tests on over 100 crystals, our DFT code's and VASP's mean charges of an element differed by 0.01 e in the median, and by about 0.3 e at most, in perchlorates, where our DFT code's match a calculation with all the electrons."}, "notes": ["Sites are numbered by element in the order of the structure's list, and are given only where an element's atoms differ by 0.05 e or more.", "A Bader charge is not an oxidation state: in a salt it's usually smaller, and in an alloy it also counts how the atoms share the space.", "Our own script averages the atoms' charges, and gives any maximum of the density on a bond between two like atoms of a non-metal or metalloid to those atoms.", "The remaining notes are on the crystal's structure and ground state.", "The gap in r²SCAN+rVV10 is typically 20 to 30% too narrow, by our tests."], "structure": {"cell": {"a": 8.367, "c": 6.361}, "sites": [["Na", "4h", 0.0335, 0.3022, 0.1423], ["Na", "4h", 0.3176, 0.5739, 0.303], ["H", "4h", 0.071, 0.1823, 0.6994], ["H", "4h", 0.1495, 0.8243, 0.5018], ["C", "2g", 0, 0.5, 0.6437], ["P", "4h", 0.1699, 0.5924, 0.7929], ["O", "2g", 0, 0.5, 0.4499], ["O", "4h", 0.1111, 0.7672, 0.804], ["O", "4h", 0.158, 0.8198, 0.3494], ["O", "4h", 0.1749, 0.5137, 0.0073], ["O", "4h", 0.3195, 0.5726, 0.6631]], "relaxed_in": "r²SCAN+rVV10", "starting_structure": "a measured one from the Crystallography Open Database"}, "values": {"mean_charges_e": {"Na": 0.89, "H": 0.62, "C": -0.09, "P": 3.63, "O": -1.47}, "charges_of_unlike_sites_e": {"O1": -1.23, "O2": -1.55, "O3": -1.28, "O4": -1.59, "O5": -1.58}, "mean_basin_volumes_Å3": {"Na": 8.5, "H": 1.9, "C": 10.0, "P": 3.5, "O": 18.0}}, "ground_state": {"method": "r²SCAN+rVV10", "program": "our DFT code", "energy_above_hull_meV_per_atom": 146, "magnetic_order": "none"}, "run_times": {"this_property": ["Our DFT code, r²SCAN+rVV10 single point with Bader charges (40 atoms, 96 k-points): 24 s on 16 vCPUs (AMD EPYC)."]}}